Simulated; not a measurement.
{"formula": "CdIn2S4", "space_group": "Fd-3m", "property": "the gap in a hybrid made for molecules, with unscreened exchange at long range", "method": {"name": "a long-range corrected hybrid, starting from the crystal as relaxed in r²SCAN", "program": "dft", "settings": {"hybrid": "LC-wPBE"}, "run_in": "LC-ωPBE", "as_run": ["The DFT code calculated the crystal as relaxed in r²SCAN, with no atom moved, in LC-ωPBE, which has no exact exchange at short range and 100% at long range, on PBE."], "in_general": "CAM-B3LYP (Yanai et al., 2004) and LC-ωPBE (Vydrov and Scuseria, 2006) lack a crystal's screening. Spin–orbit coupling and zero-point motion are left out. Allowing for those, in our tests CAM-B3LYP's gaps were 1 to 3 eV too wide in semiconductors and main-group oxides, and LC-ωPBE's 4 to 5, reaching 5 and 7 with partly filled d shells. CAM-B3LYP was within about 1 eV in alkali halides and alkaline-earth fluorides. The DFT code gives the levels and the moments. Our own scripts find the band edges, taking levels between the k-mesh's points from a like hybrid of shorter range.", "caveats": ["It is calculated as a normal spinel, with all the Cd on the tetrahedral sites. Real samples can be partly inverted."]}, "notes": ["The DFT code calculated the crystal as relaxed in r²SCAN, with no atom moved, in LC-ωPBE, which has no exact exchange at short range and 100% at long range, on PBE."], "values": {"band_gap_by_LC-ωPBE_in_eV": 7.1}, "structure": {"origin_choice": 2, "cell": {"a": 10.918}, "sites": [["Cd", "8a", 0.125, 0.125, 0.125], ["In", "16d", 0.5, 0.5, 0.5], ["S", "32e", 0.2595, 0.2595, 0.2595]], "relaxed_in": "r²SCAN", "starting_structure": "a measured one from the Crystallography Open Database"}, "notes_on_the_results": {"notes": ["Band gap (LC-ωPBE): 7.10 eV, indirect, from a point near k = (0.6, 0.6, 0) to Γ. The least direct gap is 7.27 eV, at Γ. r²SCAN's own gap is 1.77 eV, and its least direct gap is 1.89 eV. Here k is in the reciprocal axes of the conventional cell."]}, "run_times": {"this_calculation": ["LC-ωPBE single point (14 atoms, 3×3×3 k-mesh): 25 s on 16 vCPUs (AMD EPYC).", "The DFT code, double-range-separated hybrid single point with band energies (14 atoms, 3×3×3 k-mesh, bands at 4 k-points): 45 s on 16 vCPUs (AMD EPYC).", "Together these used 19 vCPU-minutes."]}}